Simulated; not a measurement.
{"formula": "AgIO4", "space_group": "I4_1/a", "property": "electronic permittivity and Born charges", "method": {"name": "HSE06 perturbation theory, with the ions held, on the structure from r²SCAN", "program": "dft", "known_error": "In our tests of HSE06 on 19 crystals without moments, the electronic permittivity was typically 2% from the measured one, and at worst 35% too low."}, "notes": ["The indices and the reflectance, at normal incidence, hold well below the gap and above the vibrations, and the polarisability is by Clausius and Mossotti's relation. A single permittivity is a mean over directions, and the single index and the reflectance follow from the mean electronic permittivity. The principal indices are listed lowest first, and the birefringence is their spread.", "Tensors have x along a and y in the plane of a and b, and a Born tensor is that of the atom at its site's listed position, with a row for each direction of the field.", "The structure's stability wasn't tested in HSE06.", "The values leave out spin–orbit coupling.", "The remaining notes are on the crystal's structure and ground state.", "A real form can lie above another if it is made at high pressure or temperature. DFT can also misrank two forms, as r²SCAN puts rutile above anatase, and hcp Co above bcc.", "r²SCAN puts Cu's and Ag's filled d levels too high, so such a compound's gap is typically 0.8 to 1.5 eV too narrow, and can close."], "caution": "Some of these results are doubtful; see the notes after them.", "structure": {"origin_choice": 2, "cell": {"a": 5.359, "c": 11.878}, "sites": [["Ag", "4a", 0, 0.25, 0.125], ["I", "4b", 0, 0.25, 0.625], ["O", "16f", 0.1499, 0.0125, 0.7071]], "relaxed_in": "r²SCAN", "starting_structure": "a calculated one from the Materials Project"}, "values": {"electronic_permittivity": 4.03, "refractive_index": 2.01, "principal_refractive_indices": [2.002, 2.01, 2.01], "birefringence": 0.007, "reflectance_below_the_gap": 0.112, "electronic_polarisability_Å3_per_formula_unit": 10.2, "electronic_permittivity_tensor": [[4.04, 0, 0], [0, 4.04, 0], [0, 0, 4.01]], "born_charges_e": [{"site": "Ag", "mean": 1.44, "tensor": [[1.52, -0.03, 0], [0.03, 1.52, 0], [0, 0, 1.3]]}, {"site": "I", "mean": 3.8, "tensor": [[3.62, 0.24, 0], [-0.24, 3.62, 0], [0, 0, 4.16]]}, {"site": "O", "mean": -1.31, "tensor": [[-1.27, 0.19, -0.29], [0.29, -1.3, 0.18], [-0.3, 0.22, -1.36]]}]}, "ground_state": {"method": "r²SCAN", "program": "dft", "energy_above_hull_meV_per_atom": 147, "magnetic_order": "none"}, "notes_on_the_results": {"notes": ["Where the gap without exact exchange is narrow or closed, as it is here, HSE06's electronic permittivity can be far off.", "The remaining notes are on the crystal's structure and ground state.", "Another structure of this formula, one built by analogy with a form of CuIO₄, in space group Pnma, lies 28 meV per atom below the crystal."]}, "run_times": {"this_property": ["HSE06 single point (12 atoms, 4×4×4 k-mesh): 40 s on 16 vCPUs (Intel Xeon).", "HSE06 DFPT permittivity and Born charges with their ground state (12 atoms, 4×4×4 k-mesh, further k-points of its own for the field's response): 3.8 min on 16 vCPUs (Intel Xeon).", "Together these used 71 vCPU-minutes."]}}